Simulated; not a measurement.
{"material": "amorphous SiO₂", "defect": "interstitial Pt", "method": "These results are calculated by density functional theory, in the hybrid HSE06 unless a key names another functional. The film is modelled by 6 periodic cells, with no surface, which were chosen from 12 for a low energy, a wide gap and few dangling bonds. First the learned potential PET-MAD-S 1.6 quenched them from the melt at about 80 K/ps, with springs to keep hot anions from pairing. r²SCAN then aged each by keeping whichever of over 100 local disturbances lowered it, and r²SCAN+rVV10 relaxed it to zero stress. Plain r²SCAN then relaxed its atoms once more. Each site is a random hollow of a cell. The film only relaxes about the defect, and isn't melted or annealed with it, so an impurity that was there during growth may be bonded otherwise. The search can move the defect by a bond or more, and to another place at each charge. Our plane-wave PAW DFT code relaxed each charge at fixed volume and spin, first in r²SCAN (500 eV) from distorted starts and from the neighbouring charges' structures, and then in HSE06 (450 eV) from the best of those, at the k-point (¼, ¼, ¼), with Γ too for the band edges. Spin–orbit coupling and zero-point motion are left out. Charged cells have Kumagai and Oba's correction, and vertical levels that of Gake et al., both in our own code, with the film's dielectric constants from perturbation theory in r²SCAN, at Γ in one to three of its cells.", "known_error": "In our tests, mostly on vacancies, H and main-group guests in oxides and nitrides, a site's thermodynamic level in HSE06 moved by 0.05 eV in VASP at the same structures (root mean square), by 0.2 in a cell four times as large, and by 0.2 with 60% more starts, which moved a mean of six sites by 0.1. Most hardly moved, and a few by 1 eV or more. Those starts moved HSE06's vertical levels by 0.4 eV, and formation energies in both HSE06 and r²SCAN by 0.2, apart from two sites in Si₃N₄. Where we compared them, HSE06's gaps of such cells lay from about 1.5 eV under measured ones (SiO₂ and AlN) to about 1 over (Nb₂O₅), so whether a level near an edge is in a real film's gap isn't settled.", "check_against_measurements": "In HSE06, eleven vertical levels in amorphous oxides were 0.9 eV from measured absorption, photoemission and detrapping energies (root mean square), which misses our bar of 0.6, though an absorption also has the attraction that these leave out. The error in a change was 1.2 eV, against 2.1 for predicting none. HSE06's thermodynamic levels in two silicate glasses failed against redox potentials in melts: under 80% of pairs were in order, and changes were worse than predicting none. A melt compensates each charge and these cells don't, and the errors follow the defect's charge, by about 1 eV for each unit.", "warnings": ["Some of these results are doubtful; see the notes after them."], "definitions": "A level is the Fermi level at which two relaxed charges are equal in energy, whatever barrier lies between them. A vertical level keeps the atoms of its first charge, and has no attraction between electron and hole. Each method's edges are its own highest filled and lowest empty levels of the same cell with nothing added. They can be tail states, and they and the film's own traps can lie on the miscoordinated atoms that a fast quench leaves. U is the level at which a charge gains an electron less that at which it loses one. It is given only at sites where every carrier is on or beside the defect, and the spin on the Pt changes in both steps with no bond between anions made or broken, so its mean needn't be the difference of the mean levels. A carrier counts as spread if under about half of it lies in a sphere of 15 atoms' volume. So small a cell can't hold a shallow, hydrogen-like state. A state with no unpaired electron is spin-restricted. Each method has its own state of each charge, which is the lowest that it found, except that one with a spread carrier has to be 0.7 eV lower to count, and one with a carrier trapped elsewhere 0.5 eV. Charges that weren't tried can be lower, as the film itself can trap further carriers. A bond is any contact within 0.45 Å of the covalent radii's sum that no third atom bridges at over 80°. Formation energies have the Fermi level at the method's own valence edge, and exchange atoms with fcc Pt. They leave out what the glass itself gained, where undoing the defect shows a gain. If the Pt held all the change, its formal valence would be the charge.", "charges_tried": ["+2", "+1", "0", "−1"], "charges_left_out_as_too_large_for_the_cell": ["+4", "+3"], "sites": 6, "levels": [{"charges": "+2/+1", "above_valence_edge_in_hse06_ev": {"mean": 1.25, "standard_deviation": 0.19, "sites": 6}, "below_conduction_edge_in_hse06_ev": {"mean": 6.25, "standard_deviation": 0.2, "sites": 6}, "above_valence_edge_by_site_in_hse06_ev": [1.06, 1.56, 1.18, 1.21, 1.37, 1.1], "above_valence_edge_in_r2scan_ev": {"mean": 0.42, "standard_deviation": 0.18, "sites": 6}}, {"charges": "+1/0", "above_valence_edge_in_hse06_ev": {"mean": 3.0, "standard_deviation": 0.16, "sites": 6}, "below_conduction_edge_in_hse06_ev": {"mean": 4.5, "standard_deviation": 0.17, "sites": 6}, "above_valence_edge_by_site_in_hse06_ev": [2.85, 3.15, 3.25, 2.88, 2.9, 2.94], "above_valence_edge_in_r2scan_ev": {"mean": 1.99, "standard_deviation": 0.17, "sites": 6}}, {"charges": "0/−1", "above_valence_edge_in_hse06_ev": {"mean": 6.0, "standard_deviation": 0.45, "sites": 6}, "below_conduction_edge_in_hse06_ev": {"mean": 1.5, "standard_deviation": 0.46, "sites": 6}, "above_valence_edge_by_site_in_hse06_ev": [6.05, 5.4, 5.78, 5.74, 6.53, 6.49], "above_valence_edge_in_r2scan_ev": {"mean": 4.98, "standard_deviation": 0.41, "sites": 6}}], "vertical_levels": [{"from_charge": "+2", "to_charge": "+1", "above_valence_edge_in_hse06_ev": {"mean": 2.86, "standard_deviation": 0.33, "sites": 6}, "below_conduction_edge_in_hse06_ev": {"mean": 4.63, "standard_deviation": 0.34, "sites": 6}, "above_valence_edge_by_site_in_hse06_ev": [2.66, 3.3, 2.87, 2.92, 3.08, 2.36]}, {"from_charge": "+1", "to_charge": "+2", "above_valence_edge_in_hse06_ev": {"mean": -0.23, "standard_deviation": 0.2, "sites": 6}, "below_conduction_edge_in_hse06_ev": {"mean": 7.72, "standard_deviation": 0.23, "sites": 6}, "above_valence_edge_by_site_in_hse06_ev": [-0.61, -0.06, -0.24, -0.21, -0.08, -0.17], "notes_on_hse06": ["At all 6 sites it lies within the valence band."]}, {"from_charge": "+1", "to_charge": "0", "above_valence_edge_in_hse06_ev": {"mean": 5.17, "standard_deviation": 0.15, "sites": 6}, "below_conduction_edge_in_hse06_ev": {"mean": 2.32, "standard_deviation": 0.18, "sites": 6}, "above_valence_edge_by_site_in_hse06_ev": [4.94, 5.17, 5.16, 5.1, 5.35, 5.29]}, {"from_charge": "0", "to_charge": "+1", "above_valence_edge_in_hse06_ev": {"mean": 1.11, "standard_deviation": 0.13, "sites": 6}, "below_conduction_edge_in_hse06_ev": {"mean": 6.38, "standard_deviation": 0.14, "sites": 6}, "above_valence_edge_by_site_in_hse06_ev": [1.14, 0.93, 1.21, 1.29, 1.03, 1.09]}, {"from_charge": "0", "to_charge": "−1", "above_valence_edge_in_hse06_ev": {"mean": 7.82, "standard_deviation": 0.55, "sites": 6}, "below_conduction_edge_in_hse06_ev": {"mean": -0.33, "standard_deviation": 0.56, "sites": 6}, "above_valence_edge_by_site_in_hse06_ev": [8.01, 6.71, 7.98, 8.08, 8.09, 8.07], "notes_on_hse06": ["At 5 of the 6 sites it lies within the conduction band."]}, {"from_charge": "−1", "to_charge": "0", "above_valence_edge_in_hse06_ev": {"mean": 4.06, "standard_deviation": 0.2, "sites": 6}, "below_conduction_edge_in_hse06_ev": {"mean": 3.43, "standard_deviation": 0.19, "sites": 6}, "above_valence_edge_by_site_in_hse06_ev": [4.29, 4.01, 3.76, 4.0, 4.29, 4.01]}], "u_by_charge_in_hse06_ev": {"+1": {"mean": 1.75, "standard_deviation": 0.2, "sites": 6}, "0": {"mean": 3.0, "standard_deviation": 0.55, "sites": 6}}, "states_in_hse06": [{"charge": "+2", "sites_by_where_its_carriers_lie": {"on or beside the defect": 6}, "sites_where_it_is_the_lowest_of_the_charges_tried_somewhere_in_the_gap": 6, "sites_by_unpaired_electrons": {"0": 5, "2": 1}, "sites_by_element_with_most_spin": {"Pt": 1}, "spin_on_the_added_Pt_where_the_state_has_unpaired_electrons": {"mean": 1.56, "sites": 1}, "bonds_of_the_added_Pt": {"O": {"mean_number": 4.0, "mean_length_angstrom": 2.15}}, "formation_energy_in_r2scan_ev": {"mean": 1.24, "standard_deviation": 0.31, "sites": 6}}, {"charge": "+1", "sites_by_where_its_carriers_lie": {"on or beside the defect": 6}, "sites_where_it_is_the_lowest_of_the_charges_tried_somewhere_in_the_gap": 6, "sites_by_unpaired_electrons": {"1": 6}, "sites_by_element_with_most_spin": {"Pt": 6}, "spin_on_the_added_Pt_where_the_state_has_unpaired_electrons": {"mean": 0.83, "standard_deviation": 0.02, "sites": 6}, "bonds_of_the_added_Pt": {"O": {"mean_number": 2.8, "mean_length_angstrom": 2.21}}, "formation_energy_in_r2scan_ev": {"mean": 1.66, "standard_deviation": 0.18, "sites": 6}}, {"charge": "0", "sites_by_where_its_carriers_lie": {"on or beside the defect": 6}, "sites_where_it_is_the_lowest_of_the_charges_tried_somewhere_in_the_gap": 6, "sites_by_unpaired_electrons": {"0": 6}, "bonds_of_the_added_Pt": {"O": {"mean_number": 1.8, "mean_length_angstrom": 2.04}, "Si": {"mean_number": 1.0, "mean_length_angstrom": 2.21}}, "formation_energy_in_r2scan_ev": {"mean": 3.65, "standard_deviation": 0.09, "sites": 6}}, {"charge": "−1", "sites_by_where_its_carriers_lie": {"on or beside the defect": 6}, "sites_where_it_is_the_lowest_of_the_charges_tried_somewhere_in_the_gap": 6, "sites_by_unpaired_electrons": {"1": 6}, "sites_by_element_with_most_spin": {"Pt": 6}, "spin_on_the_added_Pt_where_the_state_has_unpaired_electrons": {"mean": 0.68, "standard_deviation": 0.07, "sites": 6}, "bonds_of_the_added_Pt": {"O": {"mean_number": 1.2, "mean_length_angstrom": 2.18}, "Si": {"mean_number": 1.2, "mean_length_angstrom": 2.23}}, "formation_energy_in_r2scan_ev": {"mean": 8.62, "standard_deviation": 0.38, "sites": 6}}], "film": {"cells": 6, "atoms_in_a_cell": {"O": 72, "Si": 36}, "atoms_of_all_its_cells_by_number_of_bonds_in_r2scan": {"O": {"2": 432}, "Si": {"4": 216}}, "density_in_r2scan_rvv10_g_per_cm3": 2.26, "static_dielectric_constant_in_r2scan": 3.8, "electronic_dielectric_constant_in_r2scan": 2.14, "gap_in_hse06_ev": 7.49, "gap_in_r2scan_ev": 6.37, "cells_found_to_trap_one_hole_stably_with_nothing_added_in_hse06": "2 of 6", "cells_found_to_trap_one_electron_stably_with_nothing_added_in_hse06": "1 of 6"}, "notes_on_the_results": {"warnings": ["HSE06 often shares a hole between two O in silica, as at five of our six sites of Al there, where spin resonance finds it on one."]}, "run_times": ["a batch of r²SCAN relaxations in our DFT code, 141 runs (108 to 109 atoms): 15 to 813 s each on 16 vCPUs (AMD EPYC, Intel Xeon).", "a batch of r²SCAN single points in our DFT code, 6 runs (108 atoms): 9 to 12 s each on 16 vCPUs (AMD EPYC).", "a batch of HSE06 relaxations in our DFT code, 38 runs (108 to 109 atoms): 73 to 768 s each on 16 vCPUs (AMD EPYC).", "a batch of HSE06 single points in our DFT code, 12 runs (108 to 109 atoms): 28 to 1,122 s each on 16 vCPUs (AMD EPYC)."]}